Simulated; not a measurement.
{"formula": "NbO2", "space_group": "P4_2/mnm", "property": "vacancy", "of": {"defect": "Nb vacancy", "charge": 0}, "method": {"name": "r²SCAN supercell, relaxed in a fixed cell", "program": "dft", "known_error": "In 25 pure metals the vacancy's energy was 0.3 eV from the measured one on average and up to 1.1 eV off; no alloy or metallic compound was checked, and of magnetic compounds only two oxides, whose O vacancies were 0.3 and 0.9 eV too high."}, "notes": ["The remaining notes are on the crystal's structure and ground state.", "A real form can lie above another if it is made at high pressure or temperature. DFT can also misrank two forms, as r²SCAN puts rutile above anatase, and hcp Co above bcc."], "structure": {"cell": {"a": 4.94, "c": 2.895}, "sites": [["Nb", "2a", 0, 0, 0], ["O", "4f", 0.2873, 0.2873, 0]], "relaxed_in": "r²SCAN", "starting_structure": "a calculated one from the Materials Project"}, "values": {"formation_energy_with_its_atom_put_in_its_element_eV": null, "element_as": null, "change_of_net_moment_muB": null}, "ground_state": {"method": "r²SCAN", "program": "dft", "energy_above_hull_meV_per_atom": 51, "magnetic_order": "none"}, "notes_on_the_results": {"notes": ["Its energy isn't settled. The crystal itself has a lower form, into which the defect lets it relax. With the atom put back, the supercell of 72 atoms relaxes to 4 meV per atom under the crystal, or 0.28 eV in all. There Nb has moved furthest, by 0.10 Å, and to within 0.1 Å the space group is Pmmm. In a metal, so small a gain may come from the sampling of k-points. In a supercell of 72 atoms that repeats every 9.9 Å, the calculation gave 1.58 eV for the vacancy, against bcc Nb (space group Im-3m). The vacancy is set against the supercell relaxed without it, which lies 0.28 eV under the undistorted crystal. A lone vacancy's energy in this crystal may be very different, so nothing here counts as a value. A learned potential (PET-OMat) finds the crystal itself ready to distort, as DFT does, so DFT started from the undistorted crystal. Other minima weren't looked for, and one may be lower.", "The remaining notes are on the crystal's structure and ground state.", "The crystal lies 51 meV per atom above another structure of this formula, one from the Materials Project in space group I4_1/a."]}, "run_times": {"this_property": ["The learned potential PET-OMat, relaxations of a supercell with a vacancy (71 atoms, 1 defect position): 41 s on 16 vCPUs (Intel Xeon).", "r²SCAN relaxation in a fixed cell, 2 runs (16 k-points): 34 s (72 atoms, 6 steps) and 44 s (71 atoms, 13 steps) on 16 vCPUs (AMD EPYC).", "r²SCAN single point, 4 runs: from 36 s (71 atoms, 16 k-points, spin-polarised) to 91 s (72 atoms, 200 k-points) on 16 vCPUs (AMD EPYC), summing to 3.9 min.", "r²SCAN single point, 2 runs (6 atoms): 5 s (192 k-points) and 11 s (2,400 k-points) on 4 vCPUs (Intel Xeon).", "Together these used 95 vCPU-minutes.", "Its runs, timed or not, include those on the perfect crystal, but not any shared ones behind its element's energy."]}}